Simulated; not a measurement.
{"property": "how strain changes a hop's barrier", "host": "rutile SnO2", "formula": "SnO2", "defect": "an interstitial Cu", "symbol": "Cu_i", "method": "Plane-wave PAW DFT, in a supercell of 120 sites with one k-point away from Γ, Gaussian smearing of 0.01 eV and no symmetry, at 0 K and without vibrations, dispersion or spin–orbit coupling. The starts are the lowest form and the highest saddle of the lowest path for long-range travel that a search with elastic bands had found in r²SCAN, without strain and with an older build. r²SCAN relaxed the atoms to 0.005 eV/Å without strain, and to 0.01 at each strain of the series. The saddle, to twice those forces, came from a minimum-mode search that tested its curvature and order once but not its ends, and was mostly followed by relaxations across that mode and our own Newton steps along it. HSE06, PBEsol and DD-r²SCAN each moved the atoms again, without strain. Each method has its own lattice and elastic constants, and its cutoff's middle is 570 eV in r²SCAN, 510 eV in HSE06, 510 eV in PBEsol and 570 eV in DD-r²SCAN. DD-r²SCAN is a dielectric-dependent global hybrid on r²SCAN, whose 24.3% of exact exchange is the inverse of r²SCAN's optical permittivity. Each relaxed cell was searched for lower electronic states. A strained one starts from the unstrained structure and magnetic order, so another form may come lower under strain. Dipoles come from the stress less the perfect supercell's, averaged over the defect's own symmetry. Charged formation energies have Kumagai and Oba's correction, with r²SCAN's static permittivity and its slope in the strain. Their dipoles take the band edge's own slope, in place of the program's estimated offset. A barrier is a plain difference of energies.", "known_error": "This kind missed its check against measurements. The main methods missed five measured migration volumes, all small, by 93% of their mean size on average. Only one was in a host with a gap, germanium, where r²SCAN has the right sign but over twice the size. No saddle's anisotropy was checked. A migration volume can depend on the supercell's size, mostly in oxides and Ge. In r²SCAN a larger supercell changed 13 of 77 migration volumes by over 10% and 0.5 Å³, with a median of 19% among those. Ten of them were among the 32 in oxides, and two among the five in Ge.", "definitions": "Strain and stress are positive in tension. The conventional cell's a lies along x and its b in the plane of x and y, and tensors are listed as xx, yy, zz, yz, xz and xy. The elastic dipole is minus the formation energy's slope in the strain, with the atoms' chemical potentials fixed. The relaxation volume is that energy's slope in the pressure, where 1 Å³ is 6.24 meV/GPa. It's the crystal's change of volume at a fixed number of sites. An atom's listed neighbours are only its nearest, and may leave out bonds that are over about a tenth longer. A charged defect's values depend on where its electrons go, and have the Fermi level tied to the valence band's top unless they name the conduction band. Where a strain splits either edge, dipoles and slopes take its mean. The barrier is the saddle's energy over the lowest form's, which needn't lie beside it, and leaves out the defect's formation. The migration dipole is the saddle's less the mean over the lowest form's orientations, and a positive migration volume means that pressure raises the barrier. Under biaxial strain the crystal is a film on the named plane with a free face, and under uniaxial stress a bar along the named direction with free sides, both by linear elasticity. Slopes are for the printed orientation under each equivalent plane or direction. The series takes at each sign the one that lowers the energy most, as if the defect could turn, and does so for the form and the saddle separately, so it gives the easiest copy of this hop, which needn't be enough for long-range travel. The barrier's slopes hold only while a strain splits the lowest form's orientations by less than kT.", "notes": ["This charge needn't be the stable one at a given Fermi level.", "Without strain, one such path runs only along one line, or any equivalent one, and the search found none as low that spreads further.", "HSE06 has no value for the lowest form, since an atom moved 0.63 Å from r²SCAN's structure.", "DD-r²SCAN has no value for the lowest form, since an atom moved 0.63 Å from r²SCAN's structure."], "host_crystal": {"space_group": "P4_2/mnm", "a_b_c_Å": {"r²SCAN": [4.76, 4.76, 3.201], "HSE06": [4.755, 4.755, 3.188], "PBEsol": [4.769, 4.769, 3.212], "DD-r²SCAN": [4.721, 4.721, 3.172]}, "volume_per_atom_Å3": {"r²SCAN": 12.08, "HSE06": 12.01, "PBEsol": 12.18, "DD-r²SCAN": 11.78}, "bulk_modulus_GPa": {"r²SCAN": 203, "HSE06": 206, "PBEsol": 187, "DD-r²SCAN": 227}, "elastic_constants_in_r²SCAN_GPa": {"C11": 255, "C12": 174, "C13": 152, "C33": 437, "C44": 100, "C66": 205}, "band_gap_eV": {"r²SCAN": 1.78, "HSE06": 2.94, "PBEsol": 0.92, "DD-r²SCAN": 4.32}, "gap_under_pressure_meV_per_GPa": {"r²SCAN": 53.5, "HSE06": 55.0, "PBEsol": 53.6, "DD-r²SCAN": 53.7}}, "lowest_form": {"charge": 1, "net_spin_μB": 0, "structure_in_r²SCAN": {"point_group_within_0.1_Å": "2", "in_words": "One Cu lies between the sites, with 2 O at 1.88 Å, 2 O at 2.25 Å and 2 Sn at 2.58 Å.", "nearest_atoms_Å": ["Cu 0.00 0.00 0.00", "O -1.02 -1.57 0.16", "O 1.02 1.57 0.16", "O -1.48 0.95 -1.41", "O 1.48 -0.95 -1.41", "Sn -2.57 0.01 0.18", "Sn 2.57 -0.01 0.18"]}, "Bader_charges_and_volumes_in_r²SCAN": "Cu +0.71 e and 9.8 Å³; the perfect host's O -1.31 e and 13.2 Å³; the perfect host's Sn +2.63 e and 9.9 Å³", "elastic_dipole_eV": {"r²SCAN": [12.8, 13.2, 10.4, 0.0, 0.0, -2.9], "PBEsol": [12.4, 13.1, 11.1, 0.0, 0.0, -2.9]}, "relaxation_volume_Å3": {"r²SCAN": 9.9, "PBEsol": 10.7}, "relaxation_volume_with_the_Fermi_level_at_the_conduction_band_Å3": {"r²SCAN": 18.4, "PBEsol": 19.3}}, "saddle": {"charge": 1, "net_spin_μB": 0, "structure_in_r²SCAN": {"point_group_within_0.1_Å": "-4", "in_words": "One Cu lies between the sites, with 4 O at 2.01 Å and 4 Sn at 2.66 Å.", "nearest_atoms_Å": ["Cu 0.00 0.00 0.00", "O -1.54 1.01 -0.80", "O -1.00 -1.54 0.80", "O 1.54 -1.00 -0.80", "O 1.01 1.54 0.80", "Sn -0.01 2.53 -0.83", "Sn 0.01 -2.53 -0.83", "Sn 2.53 0.01 0.83", "Sn -2.52 -0.01 0.83"]}, "Bader_charges_and_volumes_in_r²SCAN": "Cu +0.63 e and 10.1 Å³", "elastic_dipole_eV": {"r²SCAN": [11.0, 11.0, 9.0, 0.0, 0.0, 0.0], "HSE06": [11.3, 11.3, 8.2, 0.0, 0.0, 0.0], "PBEsol": [10.5, 10.5, 9.1, 0.0, 0.0, 0.0], "DD-r²SCAN": [11.8, 11.8, 8.5, 0.0, 0.0, 0.0]}, "relaxation_volume_Å3": {"r²SCAN": 8.4, "HSE06": 8.4, "PBEsol": 8.8, "DD-r²SCAN": 7.9}, "relaxation_volume_with_the_Fermi_level_at_the_conduction_band_Å3": {"r²SCAN": 17.0, "HSE06": 17.2, "PBEsol": 17.4, "DD-r²SCAN": 16.5}}, "hop": {"largest_moves_between_its_ends": "Cu by (0.0, 0.0, 1.3) Å", "barrier_eV": {"r²SCAN": 0.06, "PBEsol": 0.11}, "migration_dipole_eV": {"r²SCAN": [-1.9, -1.9, -1.4, 0.0, 0.0, 0.0], "PBEsol": [-2.3, -2.3, -1.9, 0.0, 0.0, 0.0]}, "migration_volume_Å3": {"r²SCAN": -1.4, "PBEsol": -1.9}, "slopes_of_the_barrier": {"meV_per_%_of_biaxial_strain": {"(0 0 1)": {"r²SCAN": 29, "PBEsol": 32}}, "meV_per_%_of_strain_under_uniaxial_stress": {"[1 0 0], [0 1 0]": {"r²SCAN": 6, "PBEsol": 6}}}, "classical_rates_with_an_assumed_prefactor_of_1e13_per_s": {"at_400_°C": "A method's barrier is under 3 kT, so such a rate doesn't apply."}}, "agreement_of_the_methods": "Each of the defect's volumes and slopes has 2 to 4 methods. Of the 6 that aren't close to zero, they agree on every sign, and their range is a median 9% of the largest size.", "series_in_r²SCAN": {"hydrostatic_pressure": {"volume_change_%": [-1.5, 0.0, 1.5], "pressure_GPa": [3.18, 0.0, -2.92], "lowest_form": {"mean_distance_from_Cu_to_its_2_nearest_O_Å": [1.889, 1.878, 1.873]}, "saddle": {"mean_distance_from_Cu_to_its_4_nearest_O_Å": [2.002, 2.006, 2.01]}, "barrier_eV": [0.036, 0.061, 0.091]}, "biaxial_strain_on_(0 0 1)": {"strain_%": [-2.0, -1.0, 0.0, 1.0, 2.0], "stress_GPa": [-6.9, -3.34, 0.0, 3.11, 6.0], "volume_change_per_unit_strain": 1.31, "lowest_form": {"mean_distance_from_Cu_to_its_2_nearest_O_Å": [1.905, 1.889, 1.878, 1.876, 1.879]}, "saddle": {"mean_distance_from_Cu_to_its_4_nearest_O_Å": [1.996, 2.001, 2.006, 2.011, 2.016]}, "barrier_eV": [0.015, 0.035, 0.061, 0.092, 0.121]}, "uniaxial_stress_along_[1 0 0]_unless_another_is_named": {"strain_%": [-1.0, 0.0, 1.0], "stress_GPa": [-1.27, 0.0, 1.29], "volume_change_per_unit_strain": 0.26, "lowest_form": {"direction": ["[1 0 0]", null, "[0 1 0]"], "mean_distance_from_Cu_to_its_2_nearest_O_Å": [1.892, 1.878, 1.886]}, "saddle": {"mean_distance_from_Cu_to_its_4_nearest_O_Å": [2.005, 2.006, 2.008]}, "barrier_eV": [0.06, 0.061, 0.071]}}, "run_times": ["r²SCAN relaxation and search for lower states of the perfect supercell, in the DFT code (120 atoms): 69 s on 8 vCPUs (AMD EPYC).", "r²SCAN relaxation and search for lower states, in the DFT code (121 atoms): 407 s on 8 vCPUs (Intel Xeon).", "r²SCAN relaxations and searches for lower states under strain of the perfect supercell, in the DFT code, 4 runs (120 atoms): 148 to 257 s each on 8 vCPUs (AMD EPYC, Intel Xeon).", "r²SCAN relaxations and searches for lower states under strain, in the DFT code (121 atoms): 2,111 s on 8 vCPUs (AMD EPYC).", "r²SCAN saddle search and search for lower states, in the DFT code (121 atoms): 4,485 s on 8 vCPUs (Intel Xeon).", "r²SCAN saddle searches and searches for lower states under strain, in the DFT code (121 atoms): 1,693 s on 8 vCPUs (Intel Xeon).", "HSE06 relaxation and search for lower states of the perfect supercell, in the DFT code (120 atoms): 27 s on one H200.", "HSE06 relaxation and search for lower states, in the DFT code (121 atoms): 47 s on one H100.", "HSE06 saddle search and search for lower states, in the DFT code (121 atoms): 33 s on one H100.", "PBEsol relaxation and search for lower states of the perfect supercell, in the DFT code (120 atoms): 44 s on 8 vCPUs (AMD EPYC).", "PBEsol relaxation and search for lower states, in the DFT code (121 atoms): 339 s on 8 vCPUs (Intel Xeon).", "PBEsol saddle search and search for lower states, in the DFT code (121 atoms): 144 s on 8 vCPUs (Intel Xeon).", "DD-r²SCAN relaxation and search for lower states of the perfect supercell, in the DFT code (120 atoms): 31 s on one H200.", "DD-r²SCAN relaxation and search for lower states, in the DFT code (121 atoms): 46 s on one H100.", "DD-r²SCAN saddle search and search for lower states, in the DFT code (121 atoms): 35 s on one H100."]}